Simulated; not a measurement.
{"formula": "TaB", "space_group": "Cmcm", "property": "phonon-limited electrical resistivity", "method": {"name": "Harmonic phonons and their coupling to the electrons by linear response in r²SCAN, without spin–orbit coupling, and then the Boltzmann equation, whose result our own script scales to the converged plasma energy", "program": "dft", "known_error": "In our tests it gave 0.35 to 1.6 times the measured resistivities of 37 compounds, and typically 0.85 times."}, "notes": ["The mesh of phonons stands for a supercell 13 Å wide. The electrons' smearing of 0.4 eV, with which the phonons were calculated, can hide a weak charge-density wave. For the sums over the Fermi surface, the phonons and their coupling were interpolated onto a much denser mesh.", "The resistivity that is given without an axis is the inverse of the conductivity's mean over directions, the mean free path is a mean too, and the plasma energy a root mean square.", "Spin–orbit coupling is left out, which may matter with Ta.", "In our tests on 20 superconductors, λ in r²SCAN was typically 1.5 times the value inferred from experiment."], "caution": "Some of these results are doubtful; see the notes after them.", "structure": {"cell": {"a": 3.279, "b": 8.683, "c": 3.155}, "sites": [["Ta", "4c", 0, 0.1455, 0.25], ["B", "4c", 0, 0.44, 0.25]], "relaxed_in": "r²SCAN", "starting_structure": "a measured one from the Crystallography Open Database"}, "values": {"resistivity_300K_microohm_cm": 9.0, "resistivity_by_axis_300K_microohm_cm": {"a": 12, "b": 8.2, "c": 7.9}, "resistivity_rise_300K_percent_per_K": 0.44, "resistivity_77K_microohm_cm": 0.9, "resistivity_of_8nm_wire_along_best_of_three_axes_300K_microohm_cm": 23, "current_weighted_mean_free_path_300K_nm": 18, "drude_lifetime_300K_fs": 21, "electronic_thermal_conductivity_by_wiedemann_franz_300K_W_per_m_K": 81, "plasma_energy_eV": 5.1, "plasma_energy_by_axis_eV": {"a": 4.4, "b": 5.4, "c": 5.5}, "root_mean_square_fermi_speed_1e6_m_per_s": 0.75, "states_of_both_spins_at_fermi_level_per_eV_per_atom": 0.2, "electron_phonon_coupling_lambda": 0.25, "transport_electron_phonon_coupling": 0.25, "phonon_energy_below_which_half_of_the_transport_coupling_lies_meV": 23, "phonon_energy_below_which_half_of_the_resistivity_at_77K_lies_meV": 21}, "measured": ["Measured: resistivity 100 μΩ cm (rhombic).", "Measured: resistivity 100 μΩ cm (293 K).", "Measured: resistivity 100 μΩ cm (orthorhombic, 298 K)."], "ground_state": {"method": "r²SCAN", "program": "dft", "energy_above_hull_meV_per_atom": 0, "magnetic_order": "none"}, "notes_on_the_results": {"notes": ["In μΩ cm, the resistivity is 1207 times the transport coupling, λ_tr, over the square of the plasma energy in eV, times 0.83 for how fully 300 K excites the phonons, and times 0.97 for the rest: the current favours the states that scatter least, and the bands change within kT of the Fermi level. The rise with temperature and the value at 77 K are by Ziman's formula, which at 77 K lay 10 to 80% above the full Boltzmann equation in our tests.", "The wire is a square one along b, the best of three directions at right angles, whose walls scatter every electron diffusely. Wires in other directions may differ: in our two tests on cubic metals, they gave up to 7% more in NiAl, and about twice as much in ReO₃.", "The mean free path isn't scaled to the converged plasma energy, and its convergence with the mesh for the Fermi surface wasn't checked. With an eighth of the points on the mesh for the Fermi surface, the resistivity comes out 5% lower, and changes by up to 5% along single directions, and the wire's differs by 9%. The full mesh's density of states is within 3% of the converged one. The phonons' own mesh wasn't refined. At q = (0, 0, 0.5), q = (0, 1, 0.5) and q = (0.5, 0.5, 0) in the reciprocal axes of the cell that is given, where a distortion would double the primitive cell, the phonons are merely interpolated, so an instability there could be missed."]}, "run_times": {"this_property": ["r²SCAN single point (4 atoms, 200 k-points): 4 s on 4 vCPUs (AMD EPYC).", "r²SCAN relaxation (4 atoms, 864 k-points, 4 steps): 9 s on 4 vCPUs (AMD EPYC).", "r²SCAN relaxation (4 atoms, 4,480 k-points, 4 steps): 12 s on 16 vCPUs (AMD EPYC).", "r²SCAN DFPT electron–phonon coupling with its ground state, Boltzmann resistivity and Eliashberg equations (4 atoms, 972 k-points, 36-point q-mesh, 18,432-point fine k- and q-mesh): 24 min on 60 vCPUs (Intel Xeon).", "Together these used 24 vCPU-hours."]}}